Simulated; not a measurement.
{"formula": "Mg2Au3Ga", "space_group": "P-3m1", "property": "electric field gradients and quadrupole couplings", "method": {"name": "r²SCAN", "program": "dft", "known_error": "In our tests on 74 crystals, 83 quadrupole couplings of various elements lay typically 10% from the measured ones, and within 25% four times in five, though small ones can be far off."}, "notes": ["Spin–orbit coupling is left out, which can move the gradients at and beside Au. In our tests it moved some heavy elements' by next to nothing, and Bi's in Bi₂Se₃ by over half."], "caution": "Some of these results are doubtful; see the notes after them.", "structure": {"cell": {"a": 4.586, "c": 11.311}, "sites": [["Mg", "1a", 0, 0, 0], ["Mg", "1b", 0, 0, 0.5], ["Mg", "2d", "1/3", "2/3", 0.1647], ["Au", "2c", 0, 0, 0.2488], ["Au", "2d", "1/3", "2/3", 0.4122], ["Au", "2d", "1/3", "2/3", 0.9134], ["Ga", "2d", "1/3", "2/3", 0.6645]], "relaxed_in": "r²SCAN", "starting_structure": "a calculated one from the Alexandria database"}, "values": {"sites": null}, "ground_state": {"method": "r²SCAN", "program": "dft", "energy_above_hull_meV_per_atom": 47, "magnetic_order": "none"}, "notes_on_the_results": {"notes": ["The gradients are for atoms at rest. Vzz is the tensor's principal value of largest size, in 10²¹ V/m², and η its asymmetry. C_Q is the size of eQVzz/h, for ¹⁹⁷Au, which has spin 3/2 and Q = +547 mb (Stone, IAEA, INDC(NDS)-0833, 2021). A site's number counts its element's sites in the structure's order. None is given as a value, since a gradient at Au didn't settle.", "The gradient at Au1 didn't settle, since its Vzz of about +0.97 changes by 0.39 on a coarser mesh of k-points.", "At Au2, Vzz = +2.54 along c (along its bonds to Ga and Mg) and η = 0, so ¹⁹⁷Au has C_Q = 33.7 MHz and its NQR line at 16.8 MHz. A coarser mesh of k-points changes it by 10%.", "At Au3, Vzz = −2.60 along c (along its bonds to Ga and Mg) and η = 0, so ¹⁹⁷Au has C_Q = 34.4 MHz and its NQR line at 17.2 MHz. A coarser mesh of k-points changes it by 6%.", "By Löwdin's projections, Au2's d orbitals hold 9.73 electrons, and dxy + dx²−y² − (dxz + dyz)/2 − dz² is −0.01, with z along the axis of Vzz; Au3's d orbitals hold 9.80 electrons, and dxy + dx²−y² − (dxz + dyz)/2 − dz² is +0.03, with z along the axis of Vzz. These counts move charge from anions to cations, so they compare only between sites with like neighbours, and to about 0.03 electron. A positive imbalance makes Vzz more positive, but uneven p orbitals, which aren't counted, often outweigh it.", "Vzz at other sites: Mg1 −0.28, Mg2 +0.05, Mg3 +0.11, Ga +1.07.", "At another element's site that isn't called unsure, a coarser mesh of k-points may change the gradient by up to a quarter, or by 0.04 × 10²¹ V/m² where it is small."]}, "run_times": {"this_property": ["r²SCAN single point with electric field gradients, 2 runs (12 atoms, 800 eV cutoff): 23 s (605 k-points) and 37 s (1,125 k-points) on 16 vCPUs (AMD EPYC).", "r²SCAN single point (12 atoms, 605 k-points): 12 s on 16 vCPUs (AMD EPYC).", "Together these used 19 vCPU-minutes."]}}